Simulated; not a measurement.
{"formula": "Ba8PdAu2P", "space_group": "P2/m", "property": "relaxed structure and formation energy", "method": {"name": "r²SCAN", "program": "dft", "known_error": "On alloys and other crystals with few anions or none in our tests, it missed measured formation enthalpies by 0.05 eV per atom and volumes by 1.5% on average. Its competing phases and elements may have used any of our builds. Put on one zero, their energies agreed within 0.13 meV per atom in nine of ten, but about one magnetic run in fifty ended in another state."}, "notes": ["A learned potential took the relaxation's first steps, and DFT finished it. No distortion of lower symmetry was looked for, except any that an order of spins or orbitals brings, so the crystal may be unstable against one.", "The values with spin–orbit coupling rest on a further run, with no atom moved. All the others leave it out.", "The hull is built from a list of measured and predicted phases of these elements, in the same method. Most of those were relaxed by a learned potential and then loosely by DFT, which in a few left the potential's cell as it was.", "In our tests the cohesive energies of 22 transition metals missed by 0.4 eV per atom on average, and a compound carries its elements' errors in proportion.", "The states at the Fermi level are averaged over about 0.1 eV.", "A label such as Ba1 counts that element's sites, in the structure's order.", "Our list of phases has no other structure of this formula, so none was compared."], "structure": {"cell": {"a": 7.69, "b": 9.477, "c": 7.836, "beta": 90.41}, "sites": [["Ba", "2m", 0.2773, 0, 0.3129], ["Ba", "2n", 0.2698, 0.5, 0.3067], ["Ba", "4o", 0.2094, 0.2491, 0.8203], ["Pd", "1a", 0, 0, 0], ["Au", "2l", 0.5, 0.2527, 0.5], ["P", "1b", 0, 0.5, 0]], "relaxed_in": "r²SCAN", "before_relaxation": {"source": "a calculated one from the Alexandria database", "space_group": "P2/m", "cell": {"a": 7.656, "b": 9.537, "c": 7.901, "beta": 90.22}, "sites": [["Ba", "2m", 0.2668, 0, 0.3221], ["Ba", "2n", 0.2591, 0.5, 0.3144], ["Ba", "4o", 0.2185, 0.2496, 0.8283], ["Pd", "1a", 0, 0, 0], ["Au", "2l", 0.5, 0.2537, 0.5], ["P", "1b", 0, 0.5, 0]]}}, "values": {"formation_energy_eV_per_atom": -0.632, "energy_above_hull_meV_per_atom": 26, "cohesive_energy_eV_per_atom": 3.18, "band_gap_eV": 0.0, "states_at_fermi_level_per_eV_per_atom": 0.71, "unenhanced_sommerfeld_coefficient_mJ_per_K2_per_mol_of_atoms": 1.68, "density_g_per_cm3": 4.74, "volume_Å3_per_atom": 47.58, "magnetic_order": "none", "formation_energy_with_spin_orbit_eV_per_atom": -0.629, "band_gap_with_spin_orbit_eV": 0.0, "states_at_fermi_level_with_spin_orbit_per_eV_per_atom": 0.73, "dimensions_of_bonding": 3, "is_polar": false, "nearest_neighbours_Å": {"Ba–P": 3.16, "Ba–Pd": 3.19, "Ba–Au": 3.28}, "neighbours": {"Ba1": "1 Pd at 3.24 Å and 2 Au at 3.28 Å", "Ba2": "1 P at 3.16 Å and 2 Au at 3.30 Å", "Ba3": "1 Pd at 3.19 Å, 1 P at 3.20 Å and 1 Au at 3.37 Å", "Pd": "6 Ba (4 at 3.19 and 2 at 3.24 Å) [octahedron, angles 85 to 95°]", "Au": "6 Ba (2 at 3.28, 2 at 3.30 and 2 at 3.37 Å) [octahedron]", "P": "6 Ba (2 at 3.16 and 4 at 3.20 Å) [PBa₆ octahedron, angles 84 to 96°]"}, "lowest_mixture_of_other_formulas": [{"formula": "Ba6PdAu2", "space_group": "Pnnm", "share_of_atoms": 0.562, "formation_energy_eV_per_atom": -0.531, "structure_is_from": "Alexandria"}, {"formula": "Ba3P2", "space_group": "I-42d", "share_of_atoms": 0.208, "formation_energy_eV_per_atom": -1.243, "structure_is_from": "the Materials Project"}, {"formula": "Ba3Au", "space_group": "P6_322", "share_of_atoms": 0.167, "formation_energy_eV_per_atom": -0.436, "structure_is_from": "our own calculations"}, {"formula": "Ba2Pd", "space_group": "R3m", "share_of_atoms": 0.062, "formation_energy_eV_per_atom": -0.452, "structure_is_from": "OQMD"}], "energy_above_that_mixture_meV_per_atom": 26}, "notes_on_the_results": {"notes": ["The formation energy is relative to bcc Ba, fcc Pd (ferromagnetic in r²SCAN, unlike the real metal; the moments lower that metal by about 10 meV per Pd atom), fcc Au and black P (measured enthalpies usually start from red P or else from white P, which lies higher).", "No moments survive from a start with parallel spins."]}, "run_times": {"relaxation_and_ground_state": ["The learned potential PET-MAD, first guess at the structure, which DFT may not use (12 atoms): 12 s on 4 vCPUs (AMD EPYC).", "r²SCAN single point, 2 runs (12 atoms): 20 s (72 k-points, light settings) and 56 s (3×3×3 k-mesh, spin-polarised) on 4 vCPUs (AMD EPYC).", "r²SCAN single point (12 atoms, 72 k-points, spin-polarised, light settings): 19 s on 16 vCPUs (AMD EPYC).", "r²SCAN relaxation, 2 runs (12 atoms): 22 s (160 k-points, 2 steps) and 24 s (72 k-points, 6 steps) on 16 vCPUs (AMD EPYC).", "r²SCAN single point with band energies (12 atoms, 90 k-points, bands at 138 k-points): 21 s on 16 vCPUs (AMD EPYC).", "r²SCAN single point with density of states (12 atoms, 45 k-points, 360-point k-mesh for the density of states): 16 s on 16 vCPUs (AMD EPYC).", "r²SCAN+SOC single point with density of states (12 atoms, 45 k-points, 360-point k-mesh for the density of states): 74 s on 16 vCPUs (AMD EPYC).", "Together these used 53 vCPU-minutes."]}}